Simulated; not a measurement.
{"formula": "Bi2NiTiO6", "space_group": "R3", "property": "effective masses", "method": {"name": "r²SCAN+U without spin–orbit coupling or phonons, as the bare bands' conductivity masses, averaged over each edge's carriers at 300 K", "program": "The DFT code and BoltzTraP2 26.3.1"}, "notes": ["A carrier's mass is the harmonic mean over directions.", "The distance to the next band is the least at one k-point, among the states within 0.1 eV of the edge.", "Spin–orbit coupling on its heavy atoms can change the masses markedly.", "The moments are held in their order, which a real crystal may have lost at 300 K. Another order, even of nearly the same energy, can halve or double a heavy mass.", "These masses can depend strongly on the U, and with the same U two codes differed by a quarter in one of our tests. Real carriers in such a crystal may hop as small polarons, which are left out.", "The remaining notes are on the crystal's structure and ground state.", "In our tests on oxides of divalent Mn or Ni, the gap in r²SCAN with a U was mostly too narrow, by up to 1.8 eV.", "With spin–orbit coupling a gap in r²SCAN+U is usually too narrow, so it needn't be nearer the real one than the gap without.", "r²SCAN+U can choose the wrong magnetic order, or give one to a crystal that really has none."], "caution": "Some of these results are doubtful; see the notes after them.", "structure": {"cell": {"a": 5.577, "c": 13.894}, "sites": [["Bi", "3a", 0, 0, 0], ["Bi", "3a", 0, 0, 0.4938], ["Ni", "3a", 0, 0, 0.716], ["Ti", "3a", 0, 0, 0.2193], ["O", "9b", 0.1025, 0.3621, 0.7847], ["O", "9b", 0.1065, 0.768, 0.2828]], "relaxed_in": "r²SCAN+U (U = 2.4 eV on Ni and 1.4 eV on Ti)", "starting_structure": "a calculated one from the Alexandria database"}, "values": {"electron_mass_mₑ": 1.2, "electron_masses_by_direction_mₑ": {"in the ab plane": 1.6, "along c": 0.8}, "electron_density_of_states_mass_mₑ": 1.2, "effective_density_of_conduction_states_at_300_K_per_cm3": 3.2e+19, "distance_to_the_next_conduction_band_of_its_spin_eV": 0.24, "hole_mass_mₑ": 3.3, "hole_masses_by_direction_mₑ": {"in the ab plane": 2.4, "along c": 12}, "hole_density_of_states_mass_mₑ": 11, "effective_density_of_valence_states_at_300_K_per_cm3": 9.8e+20, "distance_to_the_next_valence_band_of_its_spin_eV": 0.08}, "ground_state": {"method": "r²SCAN+U", "program": "dft", "energy_above_hull_meV_per_atom": 27, "magnetic_order": "antiferromagnetic"}, "notes_on_the_results": {"notes": ["HSE06 puts a band edge in another valley, so the masses may differ from these.", "The magnetic cell is twice as large as the crystal's primitive cell. That folds the bands, so the next band can be the same one, brought from another wavevector."], "on_the_method": {"known_error": "We have no test on magnets or on bands as narrow as its holes', whose masses depend strongly on the functional and the U, and whose real carriers often hop as small polarons."}}, "run_times": {"this_property": ["r²SCAN+U single point with band energies, 6 runs (20 atoms, 196 k-points, spin-polarised): from 22 s (bands at 1 k-point) to 2.4 min (bands at 288 k-points) on 16 vCPUs (AMD EPYC), summing to 8.3 min.", "BoltzTraP2, band interpolation and Boltzmann transport (20 atoms, 20 bands, 558 irreducible k-points): 15 s on 4 vCPUs (AMD EPYC).", "Together these used 2.2 vCPU-hours."]}}